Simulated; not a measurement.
{"formula": "Ca5Ga4Al", "space_group": "P4/mmm", "property": "plasma frequency and Fermi velocity", "method": {"name": "r²SCAN", "program": "The DFT code and BoltzTraP2 26.3.1", "known_error": "In our tests on 28 metals, its plasma frequencies missed the measured ones by 13% in the median and were mostly too high, most of all in the magnets Fe and FeSn, at 1.7 and 2.6 times the measured."}, "notes": ["BoltzTraP2 interpolated the bands from 546 irreducible k-points. The sums over the Fermi surface are at 300 K, without spin–orbit coupling. The plasma frequency is Drude's, unscreened. All electrons are taken to have one mean free path λ, which isn't calculated. Correlations that make electrons heavier are left out."], "values": {"plasma_frequency_eV": 6.2, "rms_fermi_velocity_1e5_m_per_s": 9.17, "resistivity_times_mean_free_path_1e-16_ohm_m2": 12.0, "lowest_plasma_frequency_eV": 5.98, "highest_plasma_frequency_eV": 6.31, "resistivity_times_mean_free_path_along_best_axis_1e-16_ohm_m2": 11.6, "resistivity_times_mean_free_path_along_worst_axis_1e-16_ohm_m2": 13.0}, "structure": {"cell": {"a": 3.655, "c": 18.341}, "sites": [["Ca", "1a", 0, 0, 0], ["Ca", "2g", 0, 0, 0.1984], ["Ca", "2g", 0, 0, 0.3958], ["Ga", "2h", 0.5, 0.5, 0.0988], ["Ga", "2h", 0.5, 0.5, 0.2986], ["Al", "1d", 0.5, 0.5, 0.5]], "relaxed_in": "r²SCAN", "starting_structure": "a calculated one from the Alexandria database"}, "ground_state": {"method": "r²SCAN", "program": "dft", "energy_above_hull_meV_per_atom": 74, "magnetic_order": "none"}, "notes_on_the_results": {"notes": ["The plasma frequency is 6.31 eV in the ab plane and 5.98 along c, with a root mean square of 6.20. On their own k-mesh, these sums have 0.43 states per eV and atom at the Fermi level.", "The resistivity times λ is 11.6 × 10⁻¹⁶ Ω m² in the ab plane and 13.0 along c, with a harmonic mean of 12.0."]}, "run_times": {"this_property": ["r²SCAN single point with band energies (10 atoms, 256 k-points, bands at 45 k-points): 21 s on 4 vCPUs (AMD EPYC).", "r²SCAN single point with band energies, 6 runs (10 atoms, 256 k-points): from 9 s (bands at 108 k-points) to 18 s (bands at 546 k-points) on 16 vCPUs (AMD EPYC), summing to 82 s.", "BoltzTraP2, band interpolation and Boltzmann transport, 4 runs (10 atoms, 10 bands): from 22 s (108 irreducible k-points) to 29 s (546 irreducible k-points) on 4 vCPUs (AMD EPYC), summing to 99 s.", "Together these used 30 vCPU-minutes."]}}